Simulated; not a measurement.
{"property": "capture of carriers at a defect's level", "host": "θ-Al₂O₃", "formula": "Al2O3", "space_group": "C2/m", "defect": "Si on a site of Al", "symbol": "Si_Al", "level": "(+1/0)", "lies_on": "site 1 of Al's 2 kinds (4 O at a mean 1.77 Å in the crystal)", "series": ["Capture at the levels of Si_Al in θ-Al₂O₃", "Capture at the (+1/0) level of Si_Al in θ-Al₂O₃, alone and with a neighbouring defect", "Capture at the (+1/0) level of defects on a site of Al in θ-Al₂O₃", "Capture at the (+1/0) level of Si on a cation's site, in several hosts"], "method": "Every value is calculated by DFT, and not measured, in our plane-wave PAW DFT code. Each is under its method's name: the screened hybrid HSE06; DD-r²SCAN, which is r²SCAN with a share of 1/ε∞ = 0.332 of unscreened exact exchange; the middle-range hybrid HISS; or plain r²SCAN, whose gap is too narrow. The cell has 190 sites, on r²SCAN's lattice, with one mean-value k-point and smooth cutoffs centred on 510 eV (HSE06 and HISS) and 540 eV (DD-r²SCAN and r²SCAN). Each charge's start came from a search of many sites, shapes and spins in r²SCAN and HSE06, on an earlier build. HSE06 relaxed those starts. To find two states that a downhill path joins, one charge's structure is then given the other charge and relaxed. Each method relaxed both states at those spins, and followed each along the line through the minima, with closed shells kept unpolarised. Lower electronic states were searched for at both minima's structures, and not at the other points. The points take a looser SCF tolerance than the default, which moved a test's energy by under 0.2 meV. Where the carrier leaves its orbital on the defect, the difference of the two curves is extended as a straight line. Levels have Kumagai and Oba's correction (Phys. Rev. B 89, 195205), and count from that method's own band edges. The ions beyond the cell are added, as a second vibration that a point charge displaces, to the relaxation energies, Huang–Rhys factors, light, barriers and cross-sections. Cross-sections follow Alkauskas, Yan and Van de Walle (Phys. Rev. B 90, 075202), on each method's anharmonic curves. All take HSE06's electron–phonon coupling with the bands within 26 meV of the edge, uncorrected for the cell's charge, and a point charge's Sommerfeld factor at HSE06's harmonic mean mass. That analysis is by our own code. There is no spin–orbit coupling, dispersion term, vibrational entropy or narrowing of the gap by vibrations.", "lab_check": {"result": "This kind missed most of the marks that were set before it was compared with measurements. Only its levels passed. The figures are HSE06's, mostly for Si, Ge and GaN, and no gate oxide or silicon nitride was checked.", "levels": "Passed in HSE06 and DD-r²SCAN, and missed in the other two. 55 of 57 were found, and missed by 0.13 eV on average (10% of the gap), and by up to 0.67. DD-r²SCAN's missed by 0.13, HISS's by 0.18 and r²SCAN's by 0.28. Differences within a host missed by 0.14 eV, which is 90% of their mean size, though those over 0.2 eV had the right sign in 93% of pairs. The only three in oxides (Ga₂O₃ and ZnO) were all about 0.4 eV too shallow (34 to 71% of their depth). HSE06's gaps of GaN and AlN are 8% too narrow, and the other hybrids' 5 to 16% too wide. Oxides' gaps may be further off.", "relaxation_energies": "Missed. 20 were too large by 0.17 eV on average (53% of the measured mean), as an offset and not a factor, and the other hybrids' were larger still. In GaN about 0.07 eV of that comes from how the measured ones are defined. Changes within a host were good to 28%, and those over 0.1 eV had the right sign in 96% of pairs. Ten phonon energies were 37% too low, largely as they leave out the ions beyond the cell.", "light": "Missed. All 16 energies were too low, by 0.45 eV on average (17%; DD-r²SCAN's missed by 12% and HISS's by 11%) and by up to 1.3 in ZnO, though changes over 0.2 eV within a host all had the right sign. Ten widths in GaN were within 11% on average, but their order was unreliable.", "cross_sections": "Missed badly. 30 of 44 got a value. The 16 that release under three times their relaxation energy were off by a median factor of 10, and by up to 10⁵. The other 14 were off by a median factor of about 6,000, and by up to 10¹⁰ or more, nearly all too low, as were all 7 at attractive centres.", "barriers": "Missed. The cross-sections' own had a value for only 11, which missed by 0.02 eV on average, or as much as their size. Of the 16 classical barriers on the curves, 8 were under 0.1 eV, and the rest were 0.12 to 2.3 eV. So a high barrier or a small cross-section here doesn't show that the real capture is slow."}, "known_error": "A random sample, of 69 levels of 25 defects, was repeated in HSE06 in a cell about twice as large, at one k-point. In gaps over 2 eV the levels moved by 0.3% of the gap on average, the relaxation energies by 1.5% of their mean and the barriers by 5% of theirs. In narrower gaps those were 1.3%, 7% and 27%, the last mostly in a few cases. Cross-sections typically moved under twofold, but at worst by over 10⁵ (in Ge). By the later, fuller set of those repeats, about one in nine distances between the minima, and one in seven Huang–Rhys factors, moved by 10% or more. Searching 26 crossings in all coordinates changed their barriers by about 20% of their mean, and lowered 5 by over 0.1 eV. In a small cell, VASP's HSE06 repeated 172 sums of the two relaxation energies to 0.3% of their mean in the wider gaps, and to 0.5% in the narrower. In one more it ended in another electronic state, and was 55% higher. A barrier that rests on an extended curve is rough. Searching 61 defects again, with three times the random moves, found a lower state at 7 of their 183 stable charges (4%).", "definitions": "Q is the mass-weighted distance along the straight line from the higher charge's minimum (x = 0) to the lower's (x = 1). A charge's relaxation energy is its energy at the other's structure above its own minimum. Its phonon energy is from the cell's curvature along Q about that minimum, and its Huang–Rhys factor counts the phonons in its relaxation. A barrier on the curves is the least classical energy at which the two states meet, with the carrier at its band's edge. Tunnelling or a crossing off the line can make a real activation energy far lower, and a repulsive centre's field adds to it. Marcus's is (released − λ)²/4λ, for the mean relaxation energy λ, where the two are within twofold. A capture is inverted if it releases more than the final charge's relaxation energy. Light's energies are vertical ones, between the level and that band's edge. They're given where they lie in the gap and both charges keep the carrier on the defect, and don't show that it glows. A width is at half height, for a Gaussian. It takes one vibration along the line for all those in the cell, and so is narrower than they would give wherever soft and stiff ones both take part. A cross-section is for direct capture by many phonons alone, into one final structure, and is the coefficient over √(3kT/m), with the density-of-states mass. It leaves out capture through excited or hydrogen-like states, other vibrations, Auger capture and light, so a real one can be far larger. The carrier is taken to be in its band, though many oxides trap holes by themselves. A host's atom between the sites, with an empty site beside it, has sometimes just swung aside by about 1 Å, with its bonds whole. A small v is a vacancy.", "notes_with_values_in_HSE06_unless_they_name_another_method": ["Some of these results are doubtful; see the notes after them."], "band_gap_eV": {"HSE06": 6.58, "DD-r²SCAN": 8.65, "HISS": 7.84, "r²SCAN": 5.57}, "level_above_valence_band_eV": {"HSE06": 6.26, "DD-r²SCAN": 7.5, "HISS": 7.11, "r²SCAN": 5.35}, "distance_between_the_minima_u½Å": {"HSE06": 2.32, "DD-r²SCAN": 2.32, "HISS": 2.34, "r²SCAN": 2.33}, "longest_move_of_an_atom_Å": {"HSE06": 0.23, "DD-r²SCAN": 0.22, "HISS": 0.23, "r²SCAN": 0.23}, "part_of_each_relaxation_energy_from_ions_beyond_the_cell_eV": 0.37, "states": [{"charge": 1, "net_spin_μB": 0, "relaxation_energy_eV": {"HSE06": 2.64, "DD-r²SCAN": 2.84, "HISS": 2.86, "r²SCAN": 2.62}, "phonon_energy_meV": {"HSE06": 59, "DD-r²SCAN": 61, "HISS": 61, "r²SCAN": 58}, "Huang_Rhys_factor": {"HSE06": 42.0, "DD-r²SCAN": 44.0, "HISS": 45.0, "r²SCAN": 42.0}}, {"charge": 0, "net_spin_μB": 1, "structure_in_HSE06": "One Si lies on a 4-fold site of Al, with 4 O at 1.69 to 1.75 Å.", "relaxation_is_a_rough_one_from_an_extended_curve_in": "HSE06, DD-r²SCAN, HISS and r²SCAN", "relaxation_energy_eV": {"HSE06": 2.09, "DD-r²SCAN": 2.69, "HISS": 2.71, "r²SCAN": 2.58}, "phonon_energy_meV": {"HSE06": 62, "DD-r²SCAN": 66, "HISS": 66, "r²SCAN": 62}, "Huang_Rhys_factor": {"HSE06": 31.0, "DD-r²SCAN": 38.0, "HISS": 39.0, "r²SCAN": 39.0}}], "electron_capture": {"reaction": "Si_Al(+1) + e⁻ → Si_Al(0)", "centre": "attractive", "energy_released_eV": {"HSE06": 0.32, "DD-r²SCAN": 1.15, "HISS": 0.73, "r²SCAN": 0.22}, "barrier_rests_on_an_extended_curve_in": "HSE06, DD-r²SCAN, HISS and r²SCAN", "Marcus's_barrier_eV": {"HSE06": 0.44, "DD-r²SCAN": 0.24, "HISS": 0.38, "r²SCAN": 0.54}, "absorbed_light_that_frees_the_carrier_eV": {"HSE06": 2.96, "DD-r²SCAN": 3.99, "HISS": 3.59, "r²SCAN": 2.84}, "doubts_on_the_cross_section": "An attractive centre often captures much faster through its hydrogen-like states.", "direct_multiphonon_cross_section_at_300_K_cm²": {"HSE06": 2e-18, "DD-r²SCAN": 4.1e-15, "HISS": 2.2e-17, "r²SCAN": 4.4e-20}, "its_range_among_the_hybrids_in_decades": 3.3, "in_HSE06": {"coupling_eV_per_u½Å": 0.34, "coupling_taken_at": "Si_Al(0)", "Sommerfeld_factor_at_300_K": 12.0, "coefficient_at_300_K_cm³_per_s": 3.8e-11, "cross_section_cm²": {"150 K": 8.9e-21, "450 K": 5.8e-17}, "its_activation_energy_near_300_K_eV": 0.23}}, "hole_capture": {"reaction": "Si_Al(0) + h⁺ → Si_Al(+1)", "centre": "neutral", "energy_released_eV": {"HSE06": 6.26, "DD-r²SCAN": 7.5, "HISS": 7.11, "r²SCAN": 5.35}, "barrier_on_the_curves_eV": {"DD-r²SCAN": "over 2.5"}, "Marcus's_barrier_eV": {"HSE06": 1.6, "DD-r²SCAN": 2.03, "HISS": 1.67, "r²SCAN": 0.72}, "emitted_light_eV": {"HSE06": 3.61, "DD-r²SCAN": 4.66, "HISS": 4.25, "r²SCAN": 2.73}, "its_width_at_0_K_eV": {"HSE06": 0.97, "DD-r²SCAN": 1.02, "HISS": 1.02, "r²SCAN": 0.96}, "direct_multiphonon_cross_section_at_300_K_cm²": {"HSE06": "under 1e-24", "DD-r²SCAN": "under 1e-24", "HISS": "under 1e-24", "r²SCAN": 2.3e-23}, "in_HSE06": {"coupling_eV_per_u½Å": 0.011, "coupling_taken_at": "Si_Al(0)", "Sommerfeld_factor_at_300_K": 1.0}}, "agreement_between_methods": {"the_level_lies": {"in the gap's upper half": "HSE06, DD-r²SCAN, HISS and r²SCAN"}, "the_lower_barrier_on_the_curves_is": {"the electron's": "HSE06, DD-r²SCAN, HISS and r²SCAN"}, "the_electron's_capture_is": {"not inverted": "HSE06, DD-r²SCAN, HISS and r²SCAN"}, "the_hole's_capture_is": {"inverted": "HSE06, DD-r²SCAN, HISS and r²SCAN"}, "range_of_λ_among_the_hybrids_as_percent_of_its_mean": 16}, "atoms_in_HSE06": {"orbital_that_takes_the_carrier": "By Löwdin's projections at x = 0.5 and one k-point, which can make like atoms differ, it has 24% on Si1 (mostly p), 14% on Al1 (mostly p), 7% on O3 (mostly p), 6% on O1 (mostly p) and 6% on O4 (mostly p), and 9% on the half of the atoms that is furthest from the defect.", "bonds_and_near_distances_that_change_most_Å_from_+1_to_0": ["Si1–Al1 2.90 → 2.55", "O3–Al3 1.982 → 1.823", "Al4–O4 2.137 → 1.986", "O2–Si1 1.639 → 1.737", "Al2–O1 1.972 → 1.876", "O4–Si1 1.662 → 1.750", "Al1–O5 1.747 → 1.814"], "columns": "atom | place at x = 0, in Å from the defect's middle | move to x = 1, in Å | moments at x = 0 and 1, in μB | Bader charges likewise", "nearest_atoms": ["Si1 | 0.00 0.00 0.00 | -0.09 0.20 -0.03 | 0.00 0.34 | 3.30 2.68", "O1 | -0.40 0.00 -1.59 | 0.05 -0.04 -0.10 | 0.00 0.08 | -1.70 -1.72", "O2 | 0.87 -1.36 0.27 | -0.05 0.12 -0.02 | 0.00 0.00 | -1.71 -1.70", "O3 | 0.87 1.36 0.27 | 0.21 0.01 0.06 | 0.00 0.12 | -1.71 -1.76", "O4 | -1.22 0.00 1.13 | -0.04 -0.05 0.12 | 0.00 0.08 | -1.71 -1.73", "Al1 | -0.02 2.90 0.01 | -0.05 -0.15 -0.02 | 0.00 0.16 | 2.57 2.52", "Al2 | -0.09 -1.48 -2.85 | 0.01 0.01 0.00 | 0.00 0.01 | 2.59 2.59", "Al3 | 2.82 1.44 0.64 | 0.06 0.00 -0.01 | 0.00 0.02 | 2.59 2.59", "Al4 | -1.44 -1.49 2.64 | 0.00 0.02 -0.01 | 0.00 0.01 | 2.59 2.59", "O5 | 0.93 4.34 0.31 | -0.02 -0.08 -0.02 | 0.00 0.00 | -1.72 -1.72"]}, "curves_in_HSE06": {"columns": "x | Q in u½Å | the cell's energy in eV above its own minimum, of Si_Al(+1) | of Si_Al(0). Brackets mark a point that the curve leaves out, as one charge's electrons are changing their state there or before it, and a dash one that wasn't obtained.", "points": ["-1.09 | -2.54 | 2.600 | (3.127)", "-0.80 | -1.86 | 1.399 | (1.947)", "-0.52 | -1.21 | 0.598 | (1.162)", "-0.25 | -0.58 | 0.138 | (0.711)", "0.00 | 0.00 | 0.000 | (0.568)", "0.25 | 0.58 | 0.139 | (0.630)", "0.50 | 1.16 | 0.562 | 0.487", "0.75 | 1.74 | 1.274 | 0.147", "1.00 | 2.32 | 2.280 | 0.000", "1.25 | 2.90 | 3.585 | 0.169", "1.47 | 3.41 | 4.962 | 0.611", "1.70 | 3.95 | 6.669 | 1.408", "1.95 | 4.52 | 8.679 | 2.607"]}, "host_crystal": {"primitive_cell_Å": ["0.0000 2.9100 0.0000", "-1.3533 0.0000 5.4554", "5.9045 -1.4550 -0.0128"], "supercell_matrix": [[4, -1, 0], [1, -1, -2], [3, 2, 1]], "nearest_image_Å": 12.9, "means_over_directions_in_r²SCAN": {"optical_permittivity": 3.01, "static_permittivity": 8.41, "mean_longitudinal_optical_phonon_meV": 105}, "masses_of_one_band_and_valley_in_HSE06": {"electron": {"density_of_states": 0.38, "harmonic_mean": 0.38}, "hole": {"density_of_states": 6.6, "harmonic_mean": 4.1}}}, "notes_on_the_results": {"notes_with_values_in_HSE06_unless_they_name_another_method": ["Si_Al(0) is never the lowest charge (a negative U), by at least 0.07 eV: +1 and -1 are equal at 6.19 eV from the valence band's edge."]}, "run_times": ["HSE06 relaxation and search for lower electronic states in our DFT code, 3 runs (190 atoms): 17 to 20 s each on one H100.", "HSE06 in our DFT code: both charges' relaxations, the points of both curves, and the searches for lower electronic states (190 atoms): 135 s on one H100.", "HSE06 relaxation of the perfect supercell, and band edges in the primitive cell, in our DFT code (190 atoms): 13 s on one H100.", "HSE06 electron–phonon couplings with the band edges in our DFT code (190 atoms): 94 s on one H100.", "DD-r²SCAN in our DFT code: both charges' relaxations, the points of both curves, and the searches for lower electronic states (190 atoms): 184 s on one H100.", "DD-r²SCAN relaxation of the perfect supercell, and band edges in the primitive cell, in our DFT code (190 atoms): 14 s on one H100.", "HISS in our DFT code: both charges' relaxations, the points of both curves, and the searches for lower electronic states (190 atoms): 238 s on one H100.", "HISS relaxation of the perfect supercell, and band edges in the primitive cell, in our DFT code (190 atoms): 23 s on one H100.", "r²SCAN in our DFT code: both charges' relaxations, the points of both curves, and the searches for lower electronic states (190 atoms): 603 s on 32 vCPUs (AMD EPYC 9755).", "r²SCAN relaxation of the perfect supercell, and band edges in the primitive cell, in our DFT code (190 atoms): 19 s on 32 vCPUs (AMD EPYC)."]}